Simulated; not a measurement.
{"formula": "PbUNbO6", "space_group": "P-31c", "property": "band gap", "method": {"name": "HSE06, without phonons or spin–orbit coupling", "program": "dft", "known_error": "We have no test on such magnets, and in our tests on four magnetic dioxides of actinides HSE06 missed the measured gap by 0.3 eV on average."}, "notes": ["The least direct gap is taken within one spin.", "Spin–orbit coupling, which is left out, may narrow this gap.", "In our tests on 186 insulators with lead, it took 0.3 eV off the gap in the median, and up to 1.4.", "The remaining notes are on the crystal's structure and ground state.", "The ground state's moments on uranium are the spins alone, without the orbital moments that spin–orbit coupling brings. The real moments on uranium, and their order, may be quite different, or they may vanish.", "r²SCAN+U can choose the wrong magnetic order, or give one to a crystal that really has none."], "caution": "The crystal's structure or ground state is in some doubt; see the notes after the results.", "structure": {"cell": {"a": 5.624, "c": 10.285}, "sites": [["Pb", "2b", 0, 0, 0], ["U", "2c", "1/3", "2/3", 0.25], ["Nb", "2d", "2/3", "1/3", 0.25], ["O", "12i", 0.0202, 0.3842, 0.6449]], "relaxed_in": "r²SCAN+U (U = 1 eV on uranium)", "starting_structure": "a calculated one from the Alexandria database"}, "values": {"band_gap_eV": 3.05, "gap_type": "indirect", "valence_top_at": "Γ", "conduction_bottom_at": "M", "least_direct_gap_eV": 3.28, "least_direct_gap_at": "M", "band_gap_with_spin_orbit_eV": null, "sizes_of_the_largest_moments_within_atomic_spheres_μB": {"U": 0.89}}, "ground_state": {"method": "r²SCAN+U", "program": "dft", "energy_above_hull_meV_per_atom": 49, "band_gap_eV": 2.0, "band_gap_with_spin_orbit_eV": 1.78, "magnetic_order": "ferromagnetic", "kind_of_order_is_decided_in_this_method": false}, "notes_on_the_results": {"notes": ["Both edges belong to the majority spin.", "HSE06 with spin–orbit coupling isn't set up here for magnets. The change that the coupling makes in r²SCAN+U would leave a gap of 2.83 eV, but what it does to this partly filled shell there needn't hold in HSE06.", "The remaining notes are on the crystal's structure and ground state.", "The magnetic order is undecided, since the lowest states are too close to rank with confidence.", "The gap depends on the order: in r²SCAN+U and on the same k-points, another state, with opposed spins and no net moment, has a gap that is 0.10 eV wider."]}, "run_times": {"this_property": ["HSE06 single point, 2 runs (18 atoms, 32 k-points, spin-polarised): 61 to 84 s each on 16 vCPUs (Intel Xeon).", "PBEsol+U single point, 2 runs (18 atoms, 12 k-points, spin-polarised): 12 to 14 s each on 4 vCPUs (Intel Xeon).", "PBEsol+U search for the lowest filling of the orbitals (18 atoms, 12 k-points, spin-polarised, light settings): 35 s on 4 vCPUs (Intel Xeon).", "Together these used 43 vCPU-minutes."]}}